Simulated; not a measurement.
{"property": "formation energy and charge levels of a defect in a 2D semiconductor or insulator", "host": "monolayer WSe₂ (2H)", "formula": "WSe2", "defect": "Hf on a site of W beside a vacancy on a site of Se", "symbol": "Hf_W–v_Se", "series": ["Atoms on a site of W, beside a vacancy on a site of Se, in monolayer WSe₂, with what is put in changing", "Monolayers with Hf on the site of a cation beside a vacancy on the site of an anion, with the host changing"], "method": "Plane-wave PAW DFT in our DFT code, on a free-standing monolayer that repeats only in its plane, with no symmetry and no vibrations. r²SCAN+rVV10 made 65 rough relaxations in a cell of 48 sites at one k-point, from different sites, remade bonds, random moves and net spins, and from the lowest neutral shapes among 120 relaxations in the learned potential PET-MAD and in another. r²SCAN+rVV10 relaxed the lowest few at each charge in the main cell of 108 sites at Γ, and HSE06, which has no dispersion here, relaxed the lowest few of those, and each charge's shape at the next. r²SCAN+rVV10 also tried HSE06's lowest. rev-vdW-DF2 relaxed only r²SCAN+rVV10's lowest, or failing that HSE06's. Each of these three functionals has its own lattice, which is held. Forces were brought under 0.025 eV/Å. The charges from −2 to +2 were tried. The screened hybrid is a single point on HSE06's structure. It is r²SCAN with a share of exact exchange that follows the sheet's calculated screening, from 6% at short range to 100% at long range. Spin–orbit coupling is only in the values that name it, which are single points with any moment along the normal. Each listed charge's lowest state in the main cell was tested by our DFT code's search for lower electronic states. A charged cell is corrected to a lone defect by our own form of the dielectric-slab correction (after Komsa and others, Phys. Rev. X 4, 031044), with r²SCAN+rVV10's static polarisabilities and the far atoms' potentials.", "lab_check_and_known_error": "This kind missed its lab check for levels, sites and ionisation energies, and passed it for the type of doping. The levels were measured by tunnelling in Mo and W dichalcogenides on substrates, while these sheets are free, and are themselves uncertain by 0.1 to 0.35 eV. With spin–orbit shifts added, HSE06's one-electron levels missed 21 measured depths by 0.30 eV on average (14% of the gap, against a mark of 10%), mostly by being shallower, and ordered 87% of clearly different pairs rightly. Its charge transition levels missed 12 by 0.29 eV (15%), the screened hybrid's by 0.27 (14%), and both ordered only 55% rightly. HSE06 had the measured type of doping in 24 of 26 cases, and the site, shape or spin in 10 of 14, some of them measured on thicker crystals, and two hosts' ionisation energies missed by 3% on average. Before doubtful measurements were set aside those were 25 of 29, 10 of 15 and, for three hosts, 6%. No formation energy was checked against a measurement. In r²SCAN+rVV10, and mostly in Mo and W dichalcogenides, a cell about twice as large moved formation energies and levels by 0.02 eV on average (under 1% of the mean energy or gap), though a shallow carrier's can move by 0.2. In that functional VASP repeated 49 formation energies to 0.02 eV on average (0.7% of their mean size), and 99 levels to under 0.01 eV (0.3% of the gap). In 59 cases from across this kind, a search with three times the starts found an HSE06 state that was over 0.1 eV lower (4% of a typical gap) at 10 of 195 charges, by up to 0.85 eV, though at none in a Mo or W dichalcogenide.", "definitions": "A defect counts as named while its guests stay near their sites and no other atom leaves its own by most of a bond. Other defects of the same atoms, such as swaps, weren't searched in full. Charge transition levels are thermodynamic, between the lowest shapes and spins found at each charge, and include the weakly screened energy of charging a sheet in vacuum. Of the band gaps, only the screened hybrid's and G₀W₀'s have that energy too, so a level just beyond another method's edge (a negative depth) can be inside a free sheet's gap. The screened hybrid's depths can be a few tenths of an eV too large, as its gap is mostly wider than G₀W₀'s and lacks spin–orbit coupling. A substrate or a dielectric would narrow the gap, and make donors and acceptors shallower. A carrier spreads over the cell if its mean weight on the outer half of the atoms is over 60% of that on all. A charge that is only such a carrier isn't counted, and a method that doesn't hold a charge has no value for its levels. A defect that is positive at mid-gap acts as a donor, and one that is negative as an acceptor, while a neutral one may still be a deep trap. There two charges are given where a level lies within 0.1 eV, and a neutral defect's spread carrier counts as given up. The screening length is 2π times the in-plane polarisability. One-electron levels are Kohn–Sham eigenvalues above that method's valence band, aligned by the far atoms with no charge correction. They're among the ten bands on either side of the last filled one, less those that spread over the cell. Without spin or spin–orbit coupling each holds two electrons. HSE06's solid reservoirs have r²SCAN+rVV10's cells, which are scaled to its own minimum unless they hold layers, chains or molecules. In a limit that is rich in one of the host's elements, the monolayer sets the other's, and no further compound is considered. A method in which the monolayer is unstable against its elements has no such limits. Heights count from the bent sheet, and nearest atoms are in Å from the defect's middle, with z along the normal. Moments are Hirshfeld's. A small v is a vacancy.", "notes": ["Hf_W–v_Se(+1) has another spin within 0.05 eV in HSE06, so its spin is undecided.", "Hf_W–v_Se(0) has another spin within 0.05 eV in HSE06, so its spin is undecided.", "Hf_W–v_Se(0) ended with other moments in r²SCAN+rVV10 with spin–orbit coupling than it started with.", "At the charge +2, HSE06 didn't hold a further hole at the defect.", "In the screened hybrid the charge +1 is stable over less than 0.15 eV, which is within the method's error."], "host_values": {"lattice_constants_Å": {"HSE06": [3.287], "r²SCAN+rVV10": [3.299], "rev-vdW-DF2": [3.304]}, "bonds_in_HSE06_Å": {"W–Se": [2.52]}, "band_gap_eV": {"HSE06": 2.08, "screened hybrid": 2.58, "r²SCAN+rVV10": 1.7, "rev-vdW-DF2": 1.6, "r²SCAN+rVV10 with spin–orbit coupling": 1.41, "G₀W₀ from r²SCAN, on HSE06's structure": 2.35}, "valence_band_from_the_vacuum_eV": {"HSE06": -5.47, "screened hybrid": -5.77, "r²SCAN+rVV10": -5.34, "rev-vdW-DF2": -5.31, "r²SCAN+rVV10 with spin–orbit coupling": -5.09}, "static_screening_length_in_r²SCAN+rVV10_Å": 44.1, "formation_energy_eV_per_formula_unit": {"HSE06": -1.94, "r²SCAN+rVV10": -1.62, "rev-vdW-DF2": -1.48}}, "formation_energy_when_neutral_eV": {"from hcp Hf, bcc W and solid Se (P3_121)": {"HSE06": 1.95, "r²SCAN+rVV10": 1.75, "rev-vdW-DF2": 1.79}, "on the two limits": "They are lower bounds, since a guest's own compounds with the host's elements may form first, which can raise them by several eV.", "W-rich, with Hf from hcp Hf": {"HSE06": 0.98, "r²SCAN+rVV10": 0.94, "rev-vdW-DF2": 1.05}, "Se-rich, with Hf from hcp Hf": {"HSE06": 0.01, "r²SCAN+rVV10": 0.13, "rev-vdW-DF2": 0.31}}, "energy_to_part_it_into_its_two_neutral_defects_eV": {"HSE06": 0.17, "r²SCAN+rVV10": 0.13, "rev-vdW-DF2": 0.16}, "charge_with_the_Fermi_level_at_mid_gap": {"HSE06": "-1", "screened hybrid": "-1", "r²SCAN+rVV10": "-1", "rev-vdW-DF2": "-1"}, "charges_stable_within_the_gap": {"HSE06": [0, -1, -2], "screened hybrid": [1, 0, -1, -2]}, "charge_transition_levels": [{"transition": "(+1/0)", "from_the_vacuum_eV": {"HSE06": -5.63, "screened hybrid": -5.64, "r²SCAN+rVV10": -5.58, "rev-vdW-DF2": -5.59}, "above_the_valence_band_eV": {"HSE06": -0.16, "screened hybrid": 0.13, "r²SCAN+rVV10": -0.24, "rev-vdW-DF2": -0.28}, "below_the_conduction_band_eV": {"HSE06": 2.24, "screened hybrid": 2.45, "r²SCAN+rVV10": 1.94, "rev-vdW-DF2": 1.88}}, {"transition": "(0/-1)", "from_the_vacuum_eV": {"HSE06": -4.84, "screened hybrid": -4.85, "r²SCAN+rVV10": -4.82, "rev-vdW-DF2": -4.83, "r²SCAN+rVV10 with spin–orbit coupling": -4.71}, "above_the_valence_band_eV": {"HSE06": 0.64, "screened hybrid": 0.92, "r²SCAN+rVV10": 0.52, "rev-vdW-DF2": 0.48, "r²SCAN+rVV10 with spin–orbit coupling": 0.38}, "below_the_conduction_band_eV": {"HSE06": 1.44, "screened hybrid": 1.66, "r²SCAN+rVV10": 1.18, "rev-vdW-DF2": 1.12, "r²SCAN+rVV10 with spin–orbit coupling": 1.03}}, {"transition": "(-1/-2)", "from_the_vacuum_eV": {"HSE06": -3.9, "screened hybrid": -3.91, "r²SCAN+rVV10": -3.9, "rev-vdW-DF2": -3.96, "r²SCAN+rVV10 with spin–orbit coupling": -3.85}, "above_the_valence_band_eV": {"HSE06": 1.57, "screened hybrid": 1.85, "r²SCAN+rVV10": 1.44, "rev-vdW-DF2": 1.36, "r²SCAN+rVV10 with spin–orbit coupling": 1.24}, "below_the_conduction_band_eV": {"HSE06": 0.5, "screened hybrid": 0.72, "r²SCAN+rVV10": 0.26, "rev-vdW-DF2": 0.24, "r²SCAN+rVV10 with spin–orbit coupling": 0.17}}], "agreement_of_the_methods": "HSE06, r²SCAN+rVV10 and rev-vdW-DF2 agree on the sign of the formation energy from the elements, and span 0.20 eV, or 10% of the largest. HSE06, screened hybrid, r²SCAN+rVV10 and rev-vdW-DF2 agree on its charge at mid-gap. From the vacuum, the 4 functionals' (+1/0) levels span 0.06 eV, or 3% of HSE06's gap. From the vacuum, the 4 functionals' (0/-1) levels span 0.03 eV, or 1% of HSE06's gap. From the vacuum, the 4 functionals' (-1/-2) levels span 0.06 eV, or 3% of HSE06's gap.", "states": [{"charge": 1, "method": "HSE06", "net_spin_μB": 3, "structure": "One Hf lies 0.14 Å sideways from a site of W, with 5 Se at 2.63 Å and 6 W at 3.21 (×2), 3.35 (×2) and 3.48 (×2) Å. A site of Se is empty, and around it W–W is 3.12 Å, against 3.29 Å in the perfect sheet. The two sites are 2.52 Å apart.", "largest_moments_μB": ["Hf 0.38", "W 0.33", "W 0.33", "W 0.32", "W 0.32", "W 0.21", "W 0.21"], "Bader_charges_e": ["Hf +1.82"], "one_electron_levels_in_the_gap_eV": {"HSE06": ["1.69: up, empty, 66% on W, 29% on Se", "1.75: up, empty, 55% on W, 36% on Se, 10% on Hf", "1.82: up, empty, 74% on W, 25% on Se", "0.42: down, empty, 61% on W, 31% on Se, 8% on Hf", "0.50: down, empty, 61% on W, 28% on Se, 11% on Hf", "0.60: down, empty, 54% on W, 34% on Se, 12% on Hf", "1.85: down, empty, 70% on W, 27% on Se"]}, "charge_correction_eV": 0.7, "nearest_atoms": ["Hf 0.00 -0.88 -0.05", "Se 1.70 -1.96 1.64", "Se -1.70 -1.96 1.64", "Se -1.70 -2.02 -1.70", "Se 1.70 -2.02 -1.70", "Se 0.00 0.98 -1.91", "W 1.56 1.93 -0.19", "W -1.56 1.93 -0.20", "Se -3.12 0.90 1.54", "Se 3.12 0.90 1.55", "Se -1.57 3.69 1.58", "Se 1.58 3.69 1.58", "W 3.35 -1.03 -0.05", "W -3.35 -1.03 -0.05", "W 1.71 -3.91 0.00", "W -1.71 -3.91 0.00"], "next_states_found": [{"higher_by_eV": {"HSE06": 0.0}, "net_spin_μB": 1, "structure": "One Hf lies 0.15 Å sideways from a site of W, with 5 Se at 2.63 Å and 6 W at 3.21 (×2), 3.35 (×2) and 3.49 (×2) Å. A site of Se is empty, and around it W–W is 3.13 Å, against 3.29 Å in the perfect sheet. The two sites are 2.52 Å apart. Its moments are opposed (a broken-symmetry state), so this isn't a true gap between multiplets."}]}, {"charge": 0, "method": "HSE06", "net_spin_μB": 2, "structure": "One Hf lies 0.17 Å sideways from a site of W, with 5 Se at 2.61 (×3) and 2.66 (×2) Å and 6 W at 3.11, 3.19, 3.26, 3.40, 3.47 and 3.52 Å. A site of Se is empty, and around it W–W is 3.11 Å, against 3.29 Å in the perfect sheet. The two sites are 2.52 Å apart.", "largest_moments_μB": ["W 0.44", "W 0.34", "W 0.32", "Hf 0.23", "W 0.22", "W -0.06"], "Bader_charges_e": ["Hf +1.80"], "one_electron_levels_in_the_gap_eV": {"HSE06": ["1.82: up, empty, 69% on W, 27% on Se", "1.91: up, empty, 62% on W, 32% on Se, 5% on Hf", "0.58: down, empty, 61% on W, 30% on Se, 9% on Hf", "0.72: down, empty, 56% on W, 33% on Se, 11% on Hf", "1.95: down, empty, 68% on W, 28% on Se"], "r²SCAN+rVV10 with spin–orbit coupling": ["0.13: empty", "0.20: empty", "1.35 (×2): empty"]}, "nearest_atoms": ["Hf -0.02 -0.86 -0.07", "Se 1.71 -1.97 1.62", "Se -1.66 -1.97 1.65", "W -1.54 1.84 -0.16", "Se 1.72 -2.03 -1.70", "Se -1.67 -2.03 -1.72", "Se 0.02 0.96 -1.94", "W 1.56 1.90 -0.20", "Se 3.14 0.88 1.53", "Se -3.13 0.90 1.58", "Se 1.59 3.66 1.57", "Se -1.56 3.65 1.57", "W -3.27 -1.00 -0.05", "W -1.69 -3.91 -0.01", "W 3.37 -1.05 -0.06", "W 1.73 -3.92 -0.01"], "next_states_found": [{"higher_by_eV": {"HSE06": 0.01}, "net_spin_μB": 0, "structure": "One Hf lies 0.18 Å sideways from a site of W, with 5 Se at 2.61 (×3) and 2.66 (×2) Å and 6 W at 3.10, 3.18, 3.26, 3.40, 3.48 and 3.53 Å. A site of Se is empty, and around it W–W is 3.11 Å, against 3.29 Å in the perfect sheet. The two sites are 2.52 Å apart. Its moments are opposed (a broken-symmetry state), so this isn't a true gap between multiplets."}, {"higher_by_eV": {"HSE06": 0.07}, "net_spin_μB": 2, "structure": "One Hf lies 0.05 Å sideways from a site of W, with 5 Se at 2.60 (×2), 2.62 (×2) and 2.64 Å and 6 W at 3.28 (×2), 3.34 (×2) and 3.36 (×2) Å. A site of Se is empty, and around it W–W is 3.10 Å, against 3.29 Å in the perfect sheet. The two sites are 2.52 Å apart."}]}, {"charge": -1, "method": "HSE06", "net_spin_μB": 1, "structure": "One Hf lies 0.19 Å sideways from a site of W, with 5 Se at 2.60 and 2.64 (×4) Å and 6 W at 3.09 (×2), 3.30 (×2) and 3.51 (×2) Å. A site of Se is empty, and around it W–W is 3.09 Å, against 3.29 Å in the perfect sheet. The two sites are 2.52 Å apart.", "largest_moments_μB": ["W 0.33", "W 0.33", "Hf 0.09"], "Bader_charges_e": ["Hf +1.78"], "one_electron_levels_in_the_gap_eV": {"HSE06": ["0.05: down, filled, 64% on W, 30% on Se, 6% on Hf", "0.84: down, empty, 57% on W, 34% on Se, 9% on Hf"], "r²SCAN+rVV10 with spin–orbit coupling": ["0.31: empty", "1.41 (×2): empty"]}, "charge_correction_eV": 0.77, "nearest_atoms": ["Hf 0.00 -0.86 -0.08", "Se -1.67 -1.98 1.63", "Se 1.68 -1.98 1.63", "W -1.55 1.82 -0.16", "W 1.55 1.82 -0.16", "Se 0.00 0.93 -1.96", "Se -1.69 -2.04 -1.72", "Se 1.69 -2.04 -1.72", "Se -3.15 0.89 1.57", "Se 3.15 0.89 1.57", "Se -1.58 3.63 1.57", "Se 1.58 3.63 1.57", "W 3.30 -1.01 -0.05", "W -3.30 -1.01 -0.06", "W -1.72 -3.92 -0.01", "W 1.72 -3.92 -0.01"]}, {"charge": -2, "method": "HSE06", "net_spin_μB": 0, "structure": "One Hf lies 0.11 Å sideways from a site of W, with 5 Se at 2.62 Å and 6 W at 3.15 (×2), 3.29 (×2) and 3.41 (×2) Å. A site of Se is empty, and around it W–W is 3.06 Å, against 3.29 Å in the perfect sheet. The two sites are 2.52 Å apart.", "Bader_charges_e": ["Hf +1.78"], "one_electron_levels_in_the_gap_eV": {"HSE06": ["0.00: filled, 64% on W, 28% on Se, 8% on Hf", "0.14: filled, 57% on W, 33% on Se, 10% on Hf", "0.26: filled, 63% on W, 29% on Se, 8% on Hf", "0.30: filled, 58% on W, 33% on Se, 8% on Hf"], "r²SCAN+rVV10 with spin–orbit coupling": ["0.06 (×2): filled", "0.22 (×2): filled"]}, "charge_correction_eV": 3.03, "nearest_atoms": ["Hf 0.00 -0.89 -0.11", "Se 1.66 -1.93 1.64", "Se -1.66 -1.93 1.64", "W 1.53 1.86 -0.16", "W -1.53 1.86 -0.16", "Se 1.69 -2.00 -1.76", "Se -1.69 -2.00 -1.76", "Se 0.00 0.97 -1.95", "Se 3.14 0.92 1.56", "Se -3.14 0.92 1.56", "Se -1.57 3.67 1.57", "Se 1.57 3.67 1.58", "W 3.29 -0.98 -0.06", "W -3.29 -0.98 -0.06", "W 1.66 -3.87 -0.02", "W -1.66 -3.87 -0.02"]}], "run_times": ["r²SCAN+rVV10 single point in our DFT code (48 atoms): 18 s on 4 vCPUs (AMD EPYC).", "r²SCAN+rVV10 rough relaxations of the search, up to eight in turn, in our DFT code, 15 runs (47 atoms): 73 to 1,900 s each on 4 vCPUs (AMD EPYC, Intel Xeon).", "relaxations with a learned potential, and not DFT (47 atoms): 5 s on one shared H100.", "relaxations with the learned potential PET-MAD, and not DFT (47 atoms): 70 s on 16 vCPUs (AMD EPYC).", "r²SCAN+rVV10 single point in our DFT code, 6 runs (107 to 108 atoms): 36 to 109 s each on 16 vCPUs (AMD EPYC, Intel Xeon).", "r²SCAN+rVV10 relaxation in our DFT code, 13 runs (107 atoms): 72 to 739 s each on 16 vCPUs (AMD EPYC, Intel Xeon).", "HSE06 single point in our DFT code (108 atoms): 14 s on one H200.", "HSE06 relaxation in our DFT code, 9 runs (107 atoms): 12 to 23 s each on one H200.", "HSE06 relaxation in our DFT code (107 atoms): 727 s on 16 vCPUs (Intel Xeon).", "HSE06 search for a lower electronic state in our DFT code, 4 runs (107 atoms): 39 to 53 s each on one H200.", "r²SCAN+rVV10 search for a lower electronic state in our DFT code, 5 runs (107 atoms): 210 to 588 s each on 16 vCPUs (AMD EPYC, Intel Xeon).", "screened hybrid single point in our DFT code (108 atoms): 24 s on one H100.", "screened hybrid single point with a search for a lower electronic state in our DFT code, 4 runs (107 atoms): 42 to 112 s each on one H200.", "rev-vdW-DF2 single point in our DFT code (108 atoms): 27 s on 16 vCPUs (AMD EPYC).", "rev-vdW-DF2 relaxation with a search for a lower electronic state in our DFT code, 4 runs (107 atoms): 163 to 471 s each on 16 vCPUs (AMD EPYC, Intel Xeon).", "r²SCAN+rVV10 spin–orbit single point in our DFT code (108 atoms): 14 s on one H100.", "r²SCAN+rVV10 spin–orbit single point with a search for a lower electronic state in our DFT code, 4 runs (107 atoms): 18 to 91 s each on one H200."]}